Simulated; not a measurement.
{"material": "amorphous SiO₂/largely crystalline HfO₂ with an oxide layer of 50% Li and 50% Sn, at 3.6×10¹⁴ cations/cm²", "family": "thinner and thicker dipole layers between amorphous silica and largely crystalline hafnia", "design": {"dopant": "Sn", "codopant": "Li", "share": 50, "cations": 4}, "added_cations_1e14_per_cm2": {"Li": 1.81, "Sn": 1.81}, "method": "Learned potentials made this structure. NEP89 quenched the two films, and PET-MAD relaxed them, and then, with every mass set to 25 u, melted the middle of the stack at 5000 K, held it at 3200 K for 4.5 ps, cooled it to 1400 K in 9 ps and then to 100 K, and relaxed it. r²SCAN at 500 eV (PAW, Γ point, dipole correction) then relaxed it for up to 12 steps, towards 0.12 eV/Å. Atoms tagged 0 stayed where the potentials put them, and those tagged 2 moved as one body. The undoped stacks' and crystalline oxides' values were calculated beforehand in the DFT code, with the same PAW files. A threshold shift is the vacuum step of a blank, which is the same stack with a layer of HfO₂, less this stack's. The blank's layer has as many cations as this one. What HSE06 adds to the blank is taken from a blank with eight. No cell was tested for whether bonds still join the silica to the hafnia.", "check_against_measurements": "At this dose the method failed its check. With La, Al and Y, mean shifts from the blank were 0.165 V off, where predicting no shift gives 0.166, though the three came out in the measured order. From the stack with no layer, which wasn't the check's zero, they were 0.05 V off. The measured values were interpolated or scaled from other doses, and the other elements and quantities are unchecked at this one. No measured shift was compared for Li. No measured shift was compared for Sn.", "limits": "There is no silicon channel, gate metal or fixed charge, and the layer was put at the interface by hand. The potentials have no explicit long-range electrostatics. PET-MAD's energies favour large dipoles more than r²SCAN's do, so it probably exaggerates differences between layers. The slab's free faces can set its gap. The melt's height is fixed by an assumed volume for each oxide, which the added thickness mostly repeats.", "note": "This is one small glass. Its step scatters from glass to glass by 0.6 to 1.2 V, depending on the layer, so only the mean of many is a prediction. A state's shares are as the DFT code divides it among the atoms, and another division would give other shares.", "zero_of_the_shifts": "The blank only adds HfO₂ to HfO₂, which should shift nothing, yet its vacuum step lies 0.21 ± 0.05 V from that of the stack with no layer, for an unknown cause. So the zero of these shifts is unsure by about that much, and those from the blank were mostly more negative than the measured ones.", "threshold_shift_of_all_cells_V": {"mean": -0.306, "standard_error": 0.077, "cells": 124, "mean_from_the_stack_with_no_layer": -0.094}, "r2SCAN": {"vacuum_step_hafnia_less_silica_eV": 0.424, "slab_gap_eV": 2.755, "highest_filled_state_shares": {"O": 0.95, "Si": 0.0, "Hf": 0.05, "Sn": 0.0, "Li": 0.0}, "lowest_empty_state_shares": {"O": 0.54, "Si": 0.34, "Hf": 0.01, "Sn": 0.11, "Li": 0.0}, "threshold_shift_V": -2.062, "largest_force_left_eV_per_angstrom": 0.078, "dopants": {"Li": {"effective_coordination_number": 2.9, "oxygen_bond_angstrom": 1.928, "share_of_its_oxygens_on_Si": 0.29, "share_of_its_oxygens_on_Hf": 0.86}, "Sn": {"effective_coordination_number": 4.93, "oxygen_bond_angstrom": 2.018, "share_of_its_oxygens_on_Si": 0.4, "share_of_its_oxygens_on_Hf": 0.6}}, "Si_O_Si_bridges": 42, "oxygens_on_one_Si": 11, "O_O_bonds": 0}, "HSE06_on_that_structure": {"vacuum_step_hafnia_less_silica_eV": 0.373, "slab_gap_eV": 3.834}, "structure_from_the_learned_potentials": {"cell_angstrom": [10.5, 10.5, 27.0], "elements": "O O Si O Si O Si O O O O Si O Si O O Si O O O O O O Si O O O O Si O O O Si Si Si O O Si O O Si O Si O O Si Si O O Si O Si Si O Si Si O O O O O O O O O O O Si O O Si Si O O Hf Hf O O O Hf Hf O O O O Hf Hf O Hf O Hf Hf O O O O O O O Hf Hf O O O O O O O O O Hf Hf O O O Hf Hf O O Hf O Hf O O O O Hf O Hf Hf O Hf Hf O O O O O Hf O Hf O O O Sn O Sn O O O O Li Li", "tags": "000011001110110101010000001100001000010110110011101011110100011001001010111221221112122122212111212211112111122112121222212221112221122212121221111111111", "positions_angstrom": [[2.664, 7.051, 7.247], [5.564, 3.476, 7.719], [6.219, 0.589, 6.749], [2.446, 10.055, 8.659], [4.243, 4.295, 11.603], [9.334, 7.118, 14.201], [6.163, 3.412, 6.218], [1.375, 8.033, 5.214], [2.131, 0.007, 14.864], [6.713, 6.694, 9.833], [9.792, 8.621, 11.529], [8.824, 4.387, 7.036], [4.955, 5.793, 11.59], [9.316, 8.565, 14.885], [7.292, 1.156, 7.861], [0.742, 6.336, 11.579], [5.41, 6.345, 5.725], [4.093, 7.154, 9.557], [6.736, 7.254, 5.415], [10.495, 10.437, 9.512], [0.376, 8.959, 7.466], [8.032, 5.595, 7.716], [9.531, 3.603, 8.276], [0.558, 3.048, 8.298], [3.46, 4.846, 8.297], [6.916, 9.828, 6.014], [4.814, 3.486, 12.876], [8.684, 1.637, 10.106], [0.179, 8.973, 5.868], [4.008, 6.889, 5.031], [3.392, 2.081, 8.319], [5.607, 4.732, 5.401], [1.478, 5.246, 12.562], [7.649, 8.38, 6.206], [3.836, 6.4, 8.174], [9.908, 4.815, 5.896], [5.872, 1.86, 5.752], [10.482, 9.751, 12.478], [5.21, 6.528, 7.323], [1.154, 8.081, 9.769], [10.283, 1.272, 10.368], [7.77, 8.082, 7.816], [5.329, 7.068, 10.631], [9.327, 6.83, 9.687], [9.162, 8.438, 5.568], [3.307, 0.58, 7.696], [7.955, 6.802, 8.81], [9.918, 4.66, 15.99], [9.601, 9.772, 13.832], [0.934, 4.253, 5.79], [2.607, 4.439, 11.687], [4.21, 3.451, 8.582], [7.362, 1.076, 9.472], [6.435, 1.161, 13.527], [1.016, 9.378, 8.851], [2.782, 9.662, 13.624], [0.987, 2.714, 5.168], [4.582, 3.509, 10.182], [1.383, 4.032, 7.32], [1.86, 5.415, 5.157], [4.829, 0.07, 7.445], [0.695, 2.544, 9.867], [10.446, 0.795, 11.896], [2.594, 0.757, 6.241], [7.766, 3.491, 6.237], [6.256, 0.519, 10.412], [0.278, 0.039, 5.361], [2.464, 6.873, 5.627], [5.472, 8.461, 11.397], [0.528, 1.597, 7.55], [10.49, 7.415, 10.675], [1.073, 1.298, 6.02], [5.061, 6.872, 18.371], [2.26, 5.892, 13.831], [9.217, 5.134, 14.21], [2.48, 8.715, 21.549], [1.009, 8.718, 20.155], [2.117, 4.75, 17.094], [8.98, 8.726, 19.948], [2.482, 1.713, 21.548], [8.929, 8.72, 17.78], [6.591, 6.212, 15.354], [4.976, 4.112, 15.674], [1.334, 10.467, 21.969], [10.176, 1.57, 16.374], [2.481, 5.211, 21.546], [10.398, 3.465, 20.433], [10.161, 3.46, 18.285], [7.734, 5.217, 21.533], [3.779, 6.964, 21.918], [5.144, 6.966, 20.443], [4.192, 1.798, 17.687], [3.778, 10.464, 21.924], [2.208, 1.654, 17.304], [3.666, 8.376, 13.944], [4.112, 6.615, 16.103], [8.981, 1.716, 19.951], [10.378, 8.769, 16.123], [1.012, 5.214, 20.15], [5.142, 10.466, 20.445], [0.972, 3.184, 16.55], [5.402, 9.032, 16.269], [7.724, 0.132, 17.535], [10.18, 7.055, 18.318], [3.726, 8.72, 19.963], [6.374, 9.215, 13.881], [2.19, 3.224, 14.957], [7.713, 6.742, 17.672], [4.995, 3.49, 18.288], [6.256, 8.717, 20.149], [5.145, 3.465, 20.442], [6.646, 0.104, 15.555], [7.648, 4.101, 13.747], [6.258, 1.714, 20.156], [7.493, 2.002, 15.756], [10.399, 6.966, 20.431], [4.185, 8.63, 17.828], [9.031, 6.969, 21.901], [6.588, 10.464, 21.967], [7.733, 8.717, 21.534], [8.984, 5.218, 19.948], [5.349, 7.683, 14.814], [1.334, 3.466, 21.969], [9.029, 10.468, 21.911], [3.73, 1.712, 19.962], [7.577, 4.034, 17.531], [6.015, 5.453, 17.132], [4.972, 1.308, 15.877], [7.736, 1.715, 21.539], [10.396, 10.468, 20.436], [3.778, 3.461, 21.918], [1.119, 10.386, 16.684], [8.539, 1.989, 17.499], [6.258, 5.217, 20.148], [6.589, 3.469, 21.964], [1.336, 6.963, 21.964], [4.841, 10.498, 18.357], [9.029, 3.467, 21.904], [6.15, 3.018, 14.36], [3.73, 5.212, 19.962], [9.143, 5.335, 17.85], [1.012, 1.717, 20.154], [6.59, 6.968, 21.962], [10.3, 10.194, 18.292], [5.63, 10.235, 12.323], [2.394, 9.084, 17.362], [3.144, 4.988, 15.373], [8.008, 8.886, 15.787], [3.756, 0.241, 12.818], [0.167, 4.434, 13.099], [1.503, 9.278, 12.679], [2.459, 5.46, 18.661], [3.1, 1.692, 14.334]]}, "structure_after_r2SCAN": {"cell_angstrom": [10.5, 10.5, 27.0], "elements": "O O Si O Si O Si O O O O Si O Si O O Si O O O O O O Si O O O O Si O O O Si Si Si O O Si O O Si O Si O O Si Si O O Si O Si Si O Si Si O O O O O O O O O O O Si O O Si Si O O Hf Hf O O O Hf Hf O O O O Hf Hf O Hf O Hf Hf O O O O O O O Hf Hf O O O O O O O O O Hf Hf O O O Hf Hf O O Hf O Hf O O O O Hf O Hf Hf O Hf Hf O O O O O Hf O Hf O O O Sn O Sn O O O O Li Li", "tags": "000011001110110101010000001100001000010110110011101011110100011001001010111221221112122122212111212211112111122112121222212221112221122212121221111111111", "positions_angstrom": [[2.664, 7.051, 7.247], [5.564, 3.476, 7.719], [6.219, 0.589, 6.749], [2.446, 10.055, 8.659], [4.256, 4.267, 11.577], [9.363, 7.021, 13.977], [6.163, 3.412, 6.218], [1.375, 8.033, 5.214], [2.199, -0.116, 14.674], [6.691, 6.605, 9.785], [9.774, 8.632, 11.442], [8.824, 4.387, 7.036], [4.979, 5.766, 11.599], [9.375, 8.433, 14.73], [7.292, 1.156, 7.861], [0.756, 6.321, 11.505], [5.41, 6.345, 5.725], [4.074, 7.125, 9.567], [6.736, 7.254, 5.415], [10.51, 10.456, 9.503], [0.376, 8.959, 7.466], [8.032, 5.595, 7.716], [9.531, 3.603, 8.276], [0.558, 3.048, 8.298], [3.46, 4.846, 8.297], [6.916, 9.828, 6.014], [4.796, 3.431, 12.831], [8.709, 1.657, 10.078], [0.179, 8.973, 5.868], [4.008, 6.889, 5.031], [3.392, 2.081, 8.319], [5.607, 4.732, 5.401], [1.478, 5.2, 12.464], [7.649, 8.38, 6.206], [3.836, 6.4, 8.174], [9.908, 4.815, 5.896], [5.872, 1.86, 5.752], [10.51, 9.733, 12.396], [5.21, 6.528, 7.323], [1.143, 8.062, 9.72], [10.303, 1.292, 10.367], [7.77, 8.082, 7.816], [5.336, 7.016, 10.608], [9.312, 6.804, 9.672], [9.162, 8.438, 5.568], [3.307, 0.58, 7.696], [7.946, 6.791, 8.806], [9.984, 4.532, 15.759], [9.666, 9.711, 13.762], [0.934, 4.253, 5.79], [2.626, 4.438, 11.574], [4.21, 3.451, 8.582], [7.39, 1.073, 9.467], [6.481, 1.094, 13.38], [1.015, 9.385, 8.851], [2.834, 9.585, 13.407], [0.987, 2.714, 5.168], [4.626, 3.502, 10.156], [1.383, 4.032, 7.32], [1.86, 5.415, 5.157], [4.829, 0.07, 7.445], [0.718, 2.558, 9.859], [10.453, 0.798, 11.883], [2.594, 0.757, 6.241], [7.766, 3.491, 6.237], [6.292, 0.476, 10.375], [0.278, 0.039, 5.361], [2.464, 6.873, 5.627], [5.563, 8.427, 11.288], [0.528, 1.597, 7.55], [10.484, 7.405, 10.638], [1.073, 1.298, 6.02], [5.169, 6.724, 18.153], [2.224, 5.836, 13.747], [9.216, 5.035, 14.026], [2.587, 8.564, 21.34], [1.117, 8.567, 19.946], [2.147, 4.631, 16.915], [9.088, 8.575, 19.739], [2.589, 1.562, 21.339], [9.029, 8.537, 17.598], [6.657, 6.108, 15.179], [5.035, 4.075, 15.547], [1.442, 10.315, 21.76], [10.246, 1.446, 16.144], [2.588, 5.06, 21.337], [10.505, 3.313, 20.224], [10.267, 3.312, 18.065], [7.842, 5.066, 21.324], [3.886, 6.813, 21.709], [5.251, 6.814, 20.234], [4.244, 1.645, 17.522], [3.885, 10.313, 21.714], [2.268, 1.523, 17.078], [3.768, 8.315, 13.657], [4.099, 6.614, 15.885], [9.088, 1.564, 19.742], [10.468, 8.586, 15.942], [1.12, 5.063, 19.941], [5.249, 10.314, 20.236], [1.046, 3.046, 16.3], [5.462, 8.921, 16.074], [7.804, 0.008, 17.342], [10.31, 6.904, 18.111], [3.834, 8.568, 19.754], [6.484, 9.13, 13.743], [2.3, 3.147, 14.746], [7.85, 6.609, 17.483], [5.098, 3.323, 18.088], [6.363, 8.566, 19.94], [5.252, 3.313, 20.233], [6.735, -0.016, 15.438], [7.673, 3.963, 13.581], [6.366, 1.562, 19.947], [7.548, 1.904, 15.629], [10.507, 6.815, 20.222], [4.251, 8.478, 17.619], [9.138, 6.818, 21.692], [6.695, 10.312, 21.758], [7.84, 8.566, 21.325], [9.091, 5.066, 19.739], [5.415, 7.575, 14.623], [1.441, 3.314, 21.76], [9.137, 10.317, 21.702], [3.838, 1.561, 19.753], [7.688, 3.925, 17.356], [6.149, 5.308, 16.987], [5.032, 1.219, 15.687], [7.843, 1.563, 21.329], [10.503, 10.317, 20.226], [3.886, 3.31, 21.709], [1.185, 10.251, 16.493], [8.65, 1.846, 17.33], [6.366, 5.066, 19.939], [6.696, 3.318, 21.755], [1.444, 6.812, 21.755], [4.929, 10.347, 18.143], [9.136, 3.316, 21.695], [6.195, 2.904, 14.274], [3.837, 5.06, 19.753], [9.283, 5.194, 17.654], [1.119, 1.566, 19.944], [6.697, 6.816, 21.753], [10.377, 10.073, 18.085], [5.661, 10.168, 12.248], [2.464, 8.981, 17.194], [3.198, 4.928, 15.234], [8.077, 8.734, 15.643], [3.78, 0.2, 12.616], [0.163, 4.341, 12.902], [1.537, 9.24, 12.467], [2.532, 5.296, 18.493], [3.234, 1.582, 14.209]]}, "run_times": ["melt and quench of 2 cells with the learned potential PET-MAD, 64 runs (153 atoms): 2,410 to 6,810 s each on 4 vCPUs (AMD EPYC, Intel Xeon).", "r²SCAN relaxation, 128 runs (153 atoms): 100 to 807 s each on 16 vCPUs (AMD EPYC, Intel Xeon).", "HSE06 single point, 4 runs (153 atoms): 536 to 932 s each on 16 vCPUs (AMD EPYC, Intel Xeon)."]}